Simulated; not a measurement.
{"material": "amorphous Al₁O₀.₃₃N₀.₇₈ on monolayer WSe₂", "family": "amorphous insulators on monolayer channels", "design": {"channel": "WSe2", "host": "Al", "guest": "Al", "share": 0.3, "nitrogen": 0.7}, "what": "one periodic stack of amorphous Al₁O₀.₃₃N₀.₇₈ and monolayer WSe₂, with two interfaces", "formula": "Al78W12H8N62O28Se24", "method": "A stack is periodic, with one perfect trigonal prismatic sheet of 12 formula units between the two faces of a film of the insulator. The film was melted and quenched alone by the learned potential PET-MAD, with every mass set to 25 u, and four hydrogens on each face, which extra anions balance (two H₂O in an oxide). Restraints kept it within 21 Å, the anions apart, and each hydrogen on an anion near its face. That potential, with D3's dispersion, laid the sheet on the film and set the stack's height. Then r²SCAN+rVV10 relaxed its atoms for up to about eight steps at Γ, and r²SCAN at one other k-point lined up the sheet and the film's middle by the potentials at their atoms. The insulator's edges are medians over 6 cells of the glass alone, which PET-MAD quenched and r²SCAN relaxed. They are from PBE0 with 1/ε∞ of exact exchange, in one snapshot of PET-MAD's zero-point and 300 K vibrations. The sheet is cut from the 2H crystal, as r²SCAN+rVV10 relaxes that. Its edges are the free sheet's in HSE06, each moved as spin–orbit coupling moves r²SCAN's. The code is our DFT code, but for the crystal, the spin–orbit shifts and the glass's ε∞, which are VASP's.", "check_against_measurements": {"summary": "This method failed its check, against 20 barriers for holes by photoemission on MoS₂ and WS₂ of one or more layers. A change of insulator was 1.31 eV off (root mean square), where 0.5 was allowed and predicting no change gives 1.28. The values were 1.0 eV off, and the worst, one each of TiO₂ and ZnO, 2.5 eV. Three changes of channel on silica were 0.95 eV off, against 0.57. Six conduction edges by internal photoemission were from 0.4 eV too low to 1.4 eV too high. These figures are from before hydrogen was tethered to the anions in the melt. The channel's gap, which the barrier for electrons subtracts, is unchecked, as are the density, the permittivity and the bonds.", "properties": {}}, "caveats": ["The barriers rest on the dipoles of the film's faces, which the potential and the assumed amount of hydrogen set, and the standard errors leave that out. The potential feels no long-range field, and nothing keeps a film unpolarised. So a stack's barriers are for the film's middle, between faces whose own can differ by 2 eV. An insulator that is grown on a sheet may meet it quite differently, and its screening of the sheet's gap isn't included.", "A stack has a gap if r²SCAN gives it over 0.3 eV at its one k-point. The others are averaged in, and the mean is unsound if they are the majority.", "By our own rule, a cell is partly crystallised if its cations' strongest Bragg peak is over half a perfect crystal's. Glassy ones have 0.15 to 0.4 of it, and some lie between.", "The hybrid's gaps of these glasses can miss those of real films by about 2 eV either way. Silica's is 9.9 eV against a measured 8.9 (Afanas'ev and Stesmans, 2000).", "The quick quench leaves defects in some films, such as molecules of water, or silicon with under four anions."], "this_stack": {"electron_barrier_ev": 1.524, "hole_barrier_ev": 1.072, "r2scan_gap_at_one_k_point_ev": 1.183}, "mean_of_all_stacks": {"electron_barrier_ev": 0.983, "hole_barrier_ev": 1.617, "percent_with_a_gap": 100.0}, "partly_crystallised": false, "strongest_bragg_peak_of_the_cations": 0.265, "closest_pair_across_without_hydrogen": {"atoms": "Se–Al", "angstrom": 2.66}, "hydrogens_on_no_anion": 0, "oxygens_with_two_or_more_hydrogens": 0, "quench_ps": 14.1, "structure_from_learned_potential": {"lattice_angstrom": [[11.424, 0.0, 0.0], [-5.712, 9.894, 0.0], [0.0, 0.0, 27.521]], "sites_fractional": [["W", 0.1748, 0.6477, 0.0598], ["Se", 0.8415, 0.3144, 0.9997], ["Se", 0.843, 0.3143, 0.1209], ["W", 0.3438, 0.9824, 0.06], ["Se", 0.0073, 0.6472, 0.0001], ["Se", 0.009, 0.6472, 0.121], ["W", 0.1756, 0.1499, 0.0602], ["Se", 0.841, 0.813, 0.003], ["Se", 0.8422, 0.8146, 0.1218], ["W", 0.3426, 0.481, 0.0598], ["Se", 0.0071, 0.1462, 0.9996], ["Se", 0.0097, 0.1493, 0.121], ["W", 0.5084, 0.8145, 0.0604], ["Se", 0.1752, 0.481, 0.9993], ["Se", 0.1759, 0.4802, 0.1192], ["W", 0.5084, 0.3139, 0.0607], ["Se", 0.1747, 0.9815, 0.0009], ["Se", 0.1768, 0.9829, 0.1207], ["W", 0.6737, 0.6461, 0.0617], ["Se", 0.3428, 0.3147, 0.9995], ["Se", 0.3419, 0.3151, 0.1208], ["W", 0.8421, 0.9822, 0.0613], ["Se", 0.5103, 0.6483, 0.0001], ["Se", 0.5065, 0.6473, 0.1212], ["W", 0.6753, 0.1485, 0.0605], ["Se", 0.3426, 0.8149, 0.9997], ["Se", 0.3412, 0.8144, 0.1204], ["W", 0.8419, 0.4803, 0.0608], ["Se", 0.5101, 0.1489, 0.9996], ["Se", 0.5083, 0.1475, 0.1211], ["W", 0.0089, 0.8134, 0.0612], ["Se", 0.6753, 0.481, 0.0009], ["Se", 0.6749, 0.4797, 0.1217], ["W", 0.0081, 0.3138, 0.0597], ["Se", 0.6763, 0.9816, 0.0005], ["Se", 0.6742, 0.9813, 0.1211], ["Al", 0.3247, 0.898, 0.7347], ["N", 0.7216, 0.2617, 0.6777], ["Al", 0.9124, 0.1386, 0.3399], ["N", 0.6137, 0.2103, 0.5226], ["Al", 0.4471, 0.2861, 0.3216], ["Al", 0.1269, 0.1151, 0.636], ["Al", 0.4693, 0.1587, 0.4841], ["Al", 0.7164, 0.654, 0.4182], ["N", 0.9664, 0.5902, 0.3222], ["Al", 0.5688, 0.4676, 0.5064], ["N", 0.2199, 0.5408, 0.7906], ["N", 0.1144, 0.5561, 0.2226], ["Al", 0.151, 0.0491, 0.3138], ["Al", 0.8824, 0.6396, 0.669], ["O", 0.9738, 0.5505, 0.6668], ["Al", 0.2642, 0.2577, 0.8386], ["Al", 0.1516, 0.6613, 0.6605], ["Al", 0.5564, 0.5356, 0.8645], ["O", 0.6275, 0.2252, 0.7843], ["Al", 0.3154, 0.6937, 0.3444], ["N", 0.9333, 0.0091, 0.7659], ["O", 0.9904, 0.3005, 0.6617], ["Al", 0.0501, 0.718, 0.7637], ["N", 0.1927, 0.9544, 0.3598], ["N", 0.5378, 0.6897, 0.8394], ["N", 0.9575, 0.9935, 0.618], ["Al", 0.6787, 0.106, 0.6338], ["Al", 0.2346, 0.9205, 0.5737], ["N", 0.1508, 0.0829, 0.8663], ["Al", 0.8994, 0.1106, 0.5258], ["Al", 0.3472, 0.5842, 0.8409], ["Al", 0.4078, 0.3947, 0.4165], ["N", 0.512, 0.3399, 0.4554], ["Al", 0.9268, 0.848, 0.5814], ["Al", 0.3809, 0.0909, 0.6502], ["Al", 0.6805, 0.7864, 0.5161], ["N", 0.9323, 0.1434, 0.4096], ["N", 0.5343, 0.0281, 0.3361], ["Al", 0.0819, 0.7838, 0.3294], ["Al", 0.2695, 0.6267, 0.7321], ["N", 0.4957, 0.353, 0.7176], ["Al", 0.5987, 0.8627, 0.7161], ["Al", 0.4908, 0.7256, 0.4315], ["N", 0.1482, 0.0587, 0.4443], ["Al", 0.1319, 0.9527, 0.9075], ["N", 0.7297, 0.7804, 0.5801], ["Al", 0.8949, 0.3741, 0.6459], ["Al", 0.0338, 0.8866, 0.4203], ["N", 0.484, 0.2635, 0.6225], ["Al", 0.7444, 0.2124, 0.7398], ["N", 0.549, 0.9633, 0.8677], ["N", 0.8106, 0.9485, 0.4935], ["N", 0.1038, 0.1894, 0.3146], ["Al", 0.3535, 0.9733, 0.3191], ["Al", 0.5582, 0.0341, 0.4087], ["N", 0.2688, 0.6804, 0.8745], ["Al", 0.7806, 0.9538, 0.612], ["O", 0.2345, 0.7976, 0.6202], ["N", 0.0703, 0.8851, 0.5401], ["N", 0.4826, 0.7282, 0.3184], ["N", 0.3142, 0.6928, 0.4138], ["Al", 0.5612, 0.5379, 0.6992], ["Al", 0.0957, 0.5745, 0.8429], ["N", 0.7901, 0.9651, 0.3212], ["O", 0.4086, 0.4033, 0.5378], ["O", 0.002, 0.8788, 0.3016], ["N", 0.6514, 0.0106, 0.7594], ["O", 0.3439, 0.0571, 0.7118], ["O", 0.6712, 0.6407, 0.4835], ["Al", 0.0427, 0.1812, 0.7438], ["Al", 0.642, 0.6753, 0.789], ["Al", 0.8147, 0.0633, 0.7857], ["Al", 0.937, 0.8569, 0.7693], ["N", 0.8647, 0.2697, 0.3266], ["O", 0.2663, 0.9396, 0.8829], ["N", 0.0832, 0.7594, 0.4377], ["N", 0.8514, 0.3909, 0.5847], ["O", 0.4002, 0.4223, 0.3173], ["N", 0.3652, 0.4292, 0.871], ["N", 0.6218, 0.4951, 0.8066], ["Al", 0.0974, 0.1949, 0.4417], ["Al", 0.2239, 0.3515, 0.5447], ["N", 0.0995, 0.1979, 0.512], ["Al", 0.3511, 0.5734, 0.6152], ["N", 0.8172, 0.7609, 0.8179], ["Al", 0.3577, 0.8648, 0.8602], ["N", 0.912, 0.2448, 0.7626], ["N", 0.5865, 0.6941, 0.7286], ["Al", 0.4971, 0.1615, 0.5715], ["N", 0.6919, 0.2169, 0.4119], ["O", 0.3621, 0.238, 0.3788], ["N", 0.1723, 0.5065, 0.3341], ["O", 0.9321, 0.7379, 0.7232], ["Al", 0.2902, 0.0757, 0.4077], ["O", 0.7203, 0.5856, 0.8914], ["Al", 0.0074, 0.0779, 0.834], ["N", 0.3348, 0.0926, 0.5344], ["Al", 0.6863, 0.2158, 0.3395], ["N", 0.2434, 0.5487, 0.6689], ["Al", 0.5376, 0.5987, 0.335], ["O", 0.7148, 0.823, 0.9159], ["N", 0.2428, 0.7827, 0.3067], ["O", 0.3352, 0.1204, 0.2922], ["O", 0.2663, 0.526, 0.555], ["N", 0.5224, 0.5865, 0.4035], ["Al", 0.8036, 0.9599, 0.4272], ["Al", 0.9767, 0.4384, 0.3494], ["Al", 0.255, 0.0161, 0.8205], ["N", 0.614, 0.9018, 0.4087], ["O", 0.903, 0.6842, 0.604], ["Al", 0.5521, 0.0457, 0.8038], ["N", 0.2543, 0.7819, 0.5156], ["Al", 0.9424, 0.5736, 0.4395], ["Al", 0.6169, 0.3505, 0.669], ["N", 0.3565, 0.2005, 0.798], ["Al", 0.2249, 0.3678, 0.3393], ["Al", 0.8342, 0.833, 0.3301], ["N", 0.996, 0.4493, 0.4184], ["N", 0.1748, 0.2107, 0.6994], ["Al", 0.3539, 0.705, 0.5349], ["N", 0.368, 0.9403, 0.7986], ["O", 0.4228, 0.8264, 0.7039], ["N", 0.6268, 0.3461, 0.3361], ["Al", 0.8171, 0.7684, 0.8901], ["O", 0.1083, 0.8936, 0.7848], ["Al", 0.5394, 0.3241, 0.7814], ["Al", 0.8043, 0.5891, 0.8299], ["N", 0.7854, 0.106, 0.58], ["Al", 0.165, 0.0646, 0.5127], ["O", 0.4981, 0.7345, 0.4978], ["N", 0.8585, 0.8337, 0.4018], ["Al", 0.1793, 0.5047, 0.4113], ["O", 0.0249, 0.4085, 0.8607], ["O", 0.9281, 0.5887, 0.5063], ["Al", 0.1169, 0.6067, 0.2831], ["N", 0.7013, 0.5419, 0.6639], ["N", 0.6497, 0.9381, 0.6559], ["N", 0.7134, 0.65, 0.3227], ["Al", 0.6485, 0.8678, 0.868], ["Al", 0.1584, 0.3523, 0.6627], ["Al", 0.8411, 0.5299, 0.5629], ["O", 0.2197, 0.0273, 0.6248], ["N", 0.7834, 0.5343, 0.4084], ["Al", 0.7766, 0.2454, 0.5441], ["Al", 0.7758, 0.5342, 0.3366], ["Al", 0.6706, 0.6136, 0.6065], ["Al", 0.3213, 0.207, 0.7309], ["Al", 0.0564, 0.3608, 0.8047], ["N", 0.1223, 0.2469, 0.8053], ["N", 0.2287, 0.3678, 0.4113], ["O", 0.9761, 0.8175, 0.911], ["O", 0.4314, 0.7422, 0.5945], ["Al", 0.4614, 0.8695, 0.6365], ["N", 0.9687, 0.605, 0.8146], ["Al", 0.4055, 0.3561, 0.6012], ["N", 0.2252, 0.3025, 0.609], ["N", 0.8275, 0.0332, 0.8514], ["O", 0.8784, 0.2418, 0.4957], ["N", 0.3985, 0.013, 0.4362], ["N", 0.1804, 0.7267, 0.7244], ["Al", 0.2749, 0.8196, 0.4481], ["Al", 0.8683, 0.2597, 0.4324], ["Al", 0.6481, 0.3544, 0.4111], ["Al", 0.6168, 0.9109, 0.3384], ["Al", 0.0782, 0.7503, 0.5069], ["N", 0.4865, 0.0341, 0.6183], ["O", 0.6705, 0.5033, 0.5596], ["O", 0.4839, 0.5303, 0.6285], ["H", 0.0367, 0.4733, 0.2074], ["H", 0.089, 0.2018, 0.2785], ["H", 0.4741, 0.7303, 0.2814], ["H", 0.1672, 0.6243, 0.1965], ["H", 0.2611, 0.6712, 0.9115], ["H", 0.8281, 0.1008, 0.8758], ["H", 0.5808, 0.0264, 0.8971], ["H", 0.3306, 0.4156, 0.906]]}, "structure_after_r2scan": {"lattice_angstrom": [[11.424, 0.0, 0.0], [-5.712, 9.894, 0.0], [0.0, 0.0, 27.521]], "sites_fractional": [["W", 0.165, 0.6267, 0.0611], ["Se", 0.8316, 0.2934, 0.0007], ["Se", 0.8342, 0.2943, 0.1222], ["W", 0.3353, 0.962, 0.0617], ["Se", 0.9982, 0.6271, 0.0004], ["Se", 0.9991, 0.6265, 0.1224], ["W", 0.1655, 0.1292, 0.0616], ["Se", 0.8312, 0.7918, 0.0035], ["Se", 0.8326, 0.7931, 0.1236], ["W", 0.3338, 0.461, 0.0611], ["Se", 0.9973, 0.1248, 0.0003], ["Se", 0.9996, 0.1282, 0.1226], ["W", 0.5, 0.7934, 0.0617], ["Se", 0.1661, 0.4603, 0.0001], ["Se", 0.1661, 0.4587, 0.1207], ["W", 0.499, 0.2926, 0.0621], ["Se", 0.1663, 0.9614, 0.0022], ["Se", 0.1667, 0.9616, 0.1219], ["W", 0.6648, 0.6261, 0.0628], ["Se", 0.3336, 0.2939, 0.0008], ["Se", 0.3324, 0.2945, 0.1223], ["W", 0.8326, 0.9601, 0.0624], ["Se", 0.5014, 0.6279, 0.0007], ["Se", 0.4978, 0.6265, 0.1228], ["W", 0.6657, 0.1273, 0.0622], ["Se", 0.3339, 0.7945, 0.0012], ["Se", 0.3324, 0.7934, 0.122], ["W", 0.8332, 0.4606, 0.0617], ["Se", 0.5009, 0.128, 0.0008], ["Se", 0.4995, 0.1269, 0.1231], ["W", 0.9982, 0.7919, 0.0622], ["Se", 0.6652, 0.46, 0.0016], ["Se", 0.6661, 0.4591, 0.1229], ["W", 0.9988, 0.2925, 0.0608], ["Se", 0.6671, 0.9614, 0.0016], ["Se", 0.6655, 0.9601, 0.1229], ["Al", 0.3255, 0.9012, 0.7347], ["N", 0.7226, 0.2644, 0.6772], ["Al", 0.9143, 0.1442, 0.3388], ["N", 0.6158, 0.2192, 0.5223], ["Al", 0.4487, 0.2916, 0.3208], ["Al", 0.1278, 0.1183, 0.6361], ["Al", 0.4699, 0.163, 0.4839], ["Al", 0.7177, 0.6587, 0.4186], ["N", 0.9691, 0.596, 0.3215], ["Al", 0.5705, 0.47, 0.5064], ["N", 0.2205, 0.5445, 0.7907], ["N", 0.1235, 0.5608, 0.2237], ["Al", 0.1545, 0.0553, 0.3133], ["Al", 0.8838, 0.6432, 0.6689], ["O", 0.975, 0.5542, 0.667], ["Al", 0.2663, 0.2603, 0.8388], ["Al", 0.153, 0.6642, 0.6604], ["Al", 0.5592, 0.5393, 0.8649], ["O", 0.6286, 0.2276, 0.784], ["Al", 0.3191, 0.7008, 0.3439], ["N", 0.9355, 0.0124, 0.7664], ["O", 0.9934, 0.3065, 0.6614], ["Al", 0.0514, 0.7206, 0.7638], ["N", 0.1973, 0.9602, 0.3587], ["N", 0.5406, 0.6937, 0.8399], ["N", 0.9579, 0.9959, 0.6188], ["Al", 0.6781, 0.1092, 0.6329], ["Al", 0.2361, 0.9241, 0.5733], ["N", 0.1528, 0.0848, 0.8663], ["Al", 0.899, 0.1141, 0.5251], ["Al", 0.3496, 0.5876, 0.8408], ["Al", 0.4099, 0.4005, 0.4158], ["N", 0.5134, 0.3449, 0.4545], ["Al", 0.9281, 0.8519, 0.5815], ["Al", 0.3817, 0.094, 0.65], ["Al", 0.6819, 0.7907, 0.516], ["N", 0.9333, 0.1486, 0.4086], ["N", 0.5371, 0.0341, 0.3354], ["Al", 0.0843, 0.7901, 0.3286], ["Al", 0.2727, 0.6314, 0.732], ["N", 0.4974, 0.3579, 0.7178], ["Al", 0.6005, 0.8663, 0.7158], ["Al", 0.4931, 0.7316, 0.4309], ["N", 0.1494, 0.0641, 0.4435], ["Al", 0.1322, 0.9525, 0.9065], ["N", 0.7313, 0.7848, 0.5799], ["Al", 0.8966, 0.3779, 0.6455], ["Al", 0.0335, 0.8908, 0.4207], ["N", 0.4845, 0.267, 0.6226], ["Al", 0.7462, 0.2141, 0.7392], ["N", 0.5508, 0.9671, 0.8676], ["N", 0.8122, 0.952, 0.4927], ["N", 0.1063, 0.1954, 0.3143], ["Al", 0.356, 0.9795, 0.3185], ["Al", 0.5598, 0.0395, 0.4077], ["N", 0.2712, 0.6827, 0.8746], ["Al", 0.7822, 0.9586, 0.6118], ["O", 0.2357, 0.8008, 0.6201], ["N", 0.0708, 0.8895, 0.5395], ["N", 0.4852, 0.7343, 0.3174], ["N", 0.3164, 0.6992, 0.4132], ["Al", 0.562, 0.5418, 0.6991], ["Al", 0.0987, 0.5768, 0.8422], ["N", 0.7924, 0.971, 0.3198], ["O", 0.4102, 0.4069, 0.5378], ["O", 0.0056, 0.8855, 0.3013], ["N", 0.6534, 0.0148, 0.7589], ["O", 0.3461, 0.0605, 0.7117], ["O", 0.6717, 0.6442, 0.4832], ["Al", 0.0449, 0.1841, 0.744], ["Al", 0.6448, 0.6796, 0.7896], ["Al", 0.8164, 0.0666, 0.7856], ["Al", 0.9389, 0.8601, 0.7697], ["N", 0.8667, 0.2755, 0.3251], ["O", 0.2684, 0.9416, 0.8834], ["N", 0.0846, 0.7645, 0.4374], ["N", 0.8554, 0.3965, 0.5843], ["O", 0.4027, 0.4283, 0.3167], ["N", 0.3679, 0.4331, 0.871], ["N", 0.6249, 0.4996, 0.8071], ["Al", 0.0984, 0.2005, 0.4412], ["Al", 0.2243, 0.3554, 0.5447], ["N", 0.0998, 0.2025, 0.5116], ["Al", 0.3535, 0.5787, 0.6148], ["N", 0.8203, 0.7648, 0.8193], ["Al", 0.3596, 0.8676, 0.8603], ["N", 0.914, 0.2471, 0.7623], ["N", 0.5879, 0.6973, 0.7291], ["Al", 0.4978, 0.1664, 0.5711], ["N", 0.6942, 0.2223, 0.4103], ["O", 0.3637, 0.243, 0.3779], ["N", 0.1746, 0.5125, 0.3348], ["O", 0.9323, 0.74, 0.7237], ["Al", 0.2918, 0.081, 0.407], ["O", 0.7217, 0.5883, 0.8924], ["Al", 0.009, 0.0803, 0.8339], ["N", 0.3355, 0.0958, 0.5338], ["Al", 0.6886, 0.2215, 0.3386], ["N", 0.2461, 0.5535, 0.6688], ["Al", 0.5409, 0.6049, 0.3337], ["O", 0.716, 0.8262, 0.917], ["N", 0.2454, 0.7887, 0.3065], ["O", 0.3375, 0.1264, 0.2912], ["O", 0.2681, 0.5305, 0.5544], ["N", 0.5256, 0.5929, 0.4023], ["Al", 0.8052, 0.9653, 0.4266], ["Al", 0.9775, 0.4433, 0.3489], ["Al", 0.257, 0.0188, 0.8203], ["N", 0.6163, 0.9075, 0.4077], ["O", 0.9042, 0.6882, 0.6041], ["Al", 0.5538, 0.0489, 0.8035], ["N", 0.255, 0.7864, 0.5153], ["Al", 0.9434, 0.5785, 0.4388], ["Al", 0.6179, 0.3538, 0.669], ["N", 0.3592, 0.2034, 0.7982], ["Al", 0.2277, 0.3739, 0.3388], ["Al", 0.8364, 0.8385, 0.3288], ["N", 0.9971, 0.4542, 0.4178], ["N", 0.1771, 0.2152, 0.6993], ["Al", 0.3551, 0.7093, 0.5345], ["N", 0.3695, 0.9422, 0.7987], ["O", 0.4239, 0.8291, 0.7041], ["N", 0.629, 0.3519, 0.3355], ["Al", 0.8181, 0.7709, 0.8911], ["O", 0.1104, 0.8964, 0.7847], ["Al", 0.5419, 0.3282, 0.7814], ["Al", 0.8072, 0.5926, 0.8305], ["N", 0.786, 0.1098, 0.5794], ["Al", 0.1654, 0.0685, 0.5123], ["O", 0.4996, 0.7394, 0.4971], ["N", 0.8594, 0.8382, 0.4006], ["Al", 0.1809, 0.5105, 0.4101], ["O", 0.0273, 0.4112, 0.8607], ["O", 0.9278, 0.5932, 0.5055], ["Al", 0.121, 0.6125, 0.2838], ["N", 0.7023, 0.5456, 0.6639], ["N", 0.6502, 0.9419, 0.6555], ["N", 0.7158, 0.6558, 0.3202], ["Al", 0.6511, 0.8721, 0.8687], ["Al", 0.1604, 0.357, 0.6627], ["Al", 0.8432, 0.5346, 0.5626], ["O", 0.2211, 0.0313, 0.6244], ["N", 0.7848, 0.5397, 0.4072], ["Al", 0.778, 0.2504, 0.5441], ["Al", 0.7777, 0.5403, 0.3355], ["Al", 0.6725, 0.6176, 0.6064], ["Al", 0.3232, 0.2111, 0.7311], ["Al", 0.0571, 0.3621, 0.8047], ["N", 0.125, 0.2498, 0.8054], ["N", 0.2308, 0.3735, 0.4107], ["O", 0.976, 0.8205, 0.9138], ["O", 0.4332, 0.7469, 0.5939], ["Al", 0.4613, 0.8731, 0.6364], ["N", 0.972, 0.6097, 0.8153], ["Al", 0.4065, 0.3603, 0.6013], ["N", 0.226, 0.306, 0.6089], ["N", 0.8295, 0.0364, 0.8514], ["O", 0.877, 0.2446, 0.4949], ["N", 0.4003, 0.0184, 0.4356], ["N", 0.1817, 0.7296, 0.7245], ["Al", 0.2769, 0.8252, 0.4479], ["Al", 0.8692, 0.2647, 0.4319], ["Al", 0.6492, 0.3593, 0.4101], ["Al", 0.6194, 0.9167, 0.3374], ["Al", 0.0787, 0.7542, 0.5066], ["N", 0.4873, 0.0379, 0.6176], ["O", 0.6731, 0.5083, 0.5594], ["O", 0.4855, 0.535, 0.6287], ["H", 0.0509, 0.4739, 0.209], ["H", 0.0923, 0.2074, 0.2781], ["H", 0.4763, 0.7369, 0.2805], ["H", 0.1817, 0.6244, 0.1973], ["H", 0.2633, 0.6738, 0.9115], ["H", 0.8296, 0.1049, 0.8753], ["H", 0.5837, 0.0322, 0.8964], ["H", 0.3306, 0.4195, 0.9055]]}, "definitions": "The barrier for holes is the channel's valence edge less the insulator's, and that for electrons is the insulator's conduction edge less the channel's. By our own rule, the glass's valence edge passes over one filled level for every 20 anions, which in oxides usually puts it 0.2 to 0.7 eV under the highest, and with nitrogen can put it further. Its conduction edge passes over up to as many empty levels that are spread over fewer than ten atoms.", "run_times": ["r²SCAN and HSE06 on the channel in our DFT code, 2 runs (3 to 12 atoms): 24 to 45 s each on 16 vCPUs (AMD EPYC, Intel Xeon).", "melt, quench and vibrations of the glass with PET-MAD, 6 runs (135 atoms): 2,981 to 3,969 s each on 4 vCPUs (AMD EPYC).", "r²SCAN relaxation of the glass in our DFT code, 6 runs (135 atoms): 101 to 313 s each on 16 vCPUs (AMD EPYC, Intel Xeon).", "levels of the glass in our DFT code, once with HSE06 and twice with dielectric-dependent PBE0, 6 runs (135 atoms): 125 to 267 s each on 16 vCPUs (AMD EPYC).", "melt and quench of the film with PET-MAD, 16 runs (176 atoms): 951 to 3,625 s each on 4 vCPUs (AMD EPYC, Intel Xeon).", "relaxation of the sheet on the film with PET-MAD and D3, 16 runs (212 atoms): 195 to 1,194 s each on 4 vCPUs (AMD EPYC, Intel Xeon).", "r²SCAN+rVV10 relaxation of the stack in our DFT code, 16 runs (212 atoms): 58 to 149 s each on 16 vCPUs (AMD EPYC, Intel Xeon)."]}